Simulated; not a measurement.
{"formula": "Ba(OH)Br", "space_group": "Pnma", "property": "point defect", "of": {"defect": "O vacancy"}, "method": {"name": "DD-RSH-CAM supercell at one k-point, with the atoms held where r²SCAN left them after a search in PBEsol, and corrected for its size", "program": "VASP 6.6.1, with our DFT code for the band gap and the permittivities, and pydefect 0.10.1 for the correction", "known_error": "Seven anion vacancies' levels were 0.2 eV from measured ones on average."}, "notes": ["Charges from +2 to 0 were calculated, in a supercell of 64 atoms whose images lie 11.6 Å apart. There, at one mean-value k-point, away from Γ, VASP relaxed nine defect structures with PBEsol, and then, with r²SCAN, the best at each charge that the defect held. A relaxation stops, often at its first step in the second functional, once it is predicted to gain under 4 meV more in the first or 8 meV in the second, and that gain is counted. One that runs out of steps may have up to 50 meV left. The size correction (after Kumagai and Oba) uses a static permittivity of 7.3 to 12.3 by axis.", "Only the nearest neighbours are listed, so longer bonds may be left out.", "In our tests on nine oxides of Zn, Cd or main-group metals, DD-RSH-CAM's gap was always wider than the measured one, by 0.7 eV on average. So this gap may be too wide, and levels may lie nearer one edge or both than is given.", "The remaining notes are on the crystal's structure and ground state.", "The gap in r²SCAN is typically 20 to 30% too narrow, by our tests."], "caution": "Some of these results are doubtful; see the notes after them.", "structure": {"cell": {"a": 7.606, "b": 4.391, "c": 10.523}, "sites": [["Ba", "4c", 0.1966, 0.25, 0.0919], ["O", "4c", 0.3612, 0.25, 0.4624], ["H", "4c", 0.2645, 0.25, 0.4032], ["Br", "4c", 0.4654, 0.25, 0.8227]], "relaxed_in": "r²SCAN", "starting_structure": "a calculated one from the Materials Project"}, "values": {"host_band_gap_eV": 7.54, "stable_charges": [2, 0], "further_charges_may_be_stable": true, "transition_levels": [{"charges": "+2/0", "above_valence_band_eV": 3.36, "below_conduction_band_eV": 4.18}]}, "ground_state": {"method": "r²SCAN", "program": "our DFT code", "energy_above_hull_meV_per_atom": 0, "magnetic_order": "none"}, "notes_on_the_results": {"notes": ["VASP then ran DD-RSH-CAM on three of the defect's structures and on the perfect cell, with the atoms held. Those are the states that were stable in r²SCAN or might become so, and the hybrid hasn't tested any other charge. The valence-band top is the perfect cell's highest level, moved by r²SCAN's step from its k-point to the true top, and the gap of 7.5 eV is DD-RSH-CAM's by our DFT code. DD-RSH-CAM's share of exact exchange falls from 100% at short range to 33% at long range, which is the inverse of the crystal's electronic permittivity, and is half way between at 0.4 Å.", "As the Fermi level rises through the gap, the defect's charge goes from +2 to 0. (+2/0) lies 3.36 eV above the valence-band top and 4.18 eV below the conduction-band bottom. It takes more than one electron at once (negative U), and there the charge +1 lies 0.77 eV higher. No negative state was found to be stable in the gap.", "Counting from the valence-band top, the study from r²SCAN's energies, in HSE06's gap of 5.7 eV, has (+2/0) at 2.18 eV. That puts (+2/0) 3.57 eV below HSE06's conduction-band bottom.", "At a charge of +2, one H atom nearby moves 1.7 Å away from the site, and then has 2 Br at 1.71 Å. At a charge of 0, its nearest H (at first 0.96 Å away) moves about 0.75 Å inwards.", "At a charge of +2, DD-RSH-CAM leaves a force of 1.0 eV/Å, net of any in the perfect cell, on an atom, so that state might gain up to some tenths of an eV by relaxing.", "No run was made at a negative charge, since the search stops where PBEsol shows no level of the defect's own for more electrons, so such a state isn't ruled out.", "The study in r²SCAN has these doubts, which the hybrid hasn't tested. With the Fermi level at the valence-band top, Br on O's site and a distant vacancy of Br together cost 1.1 eV less, so there this vacancy may turn into such a pair."]}, "run_times": {"this_property": ["Our DFT code, r²SCAN DFPT permittivity and Born charges with their ground state (16 atoms, 36 k-points, further k-points of its own for the field's response): 15 s on 16 vCPUs (AMD EPYC).", "Our DFT code, RPA@r²SCAN dielectric matrix at one q-point with its ground state (16 atoms, 2 k-points, 1,466 empty bands, 150 eV screening cutoff): 43 s on 16 vCPUs (Intel Xeon).", "Our DFT code, DD-RSH-CAM single point (16 atoms, 20 k-points): 51 s on 16 vCPUs (Intel Xeon).", "Our DFT code, r²SCAN single point (16 atoms, 36 k-points): 8 s on 4 vCPUs (AMD EPYC).", "Our DFT code, HSE06 single point (16 atoms, 20 k-points): 41 s on 16 vCPUs (AMD EPYC).", "Our DFT code, r²SCAN single point with band energies (16 atoms, 72 k-points, bands at 4 k-points): 14 s on 4 vCPUs (AMD EPYC).", "Our DFT code, r²SCAN DFPT Γ-point phonons, permittivity and Born charges with their ground state (16 atoms, 36 k-points, further k-points of its own for the field's response): 35 s on 16 vCPUs (AMD EPYC).", "pydefect, finite-size charge corrections, 10 runs: 2 to 4 s each on 4 vCPUs, summing to 24 s.", "Its runs, timed or not, include those on the perfect crystal, and the semilocal search for the defect's structures."]}}